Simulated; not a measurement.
{"formula": "NaGe2N3", "space_group": "Cmc2_1", "property": "elastic stiffness", "method": {"name": "r²SCAN, from the stresses under strains of about 1% with the atoms relaxed, at 0 K", "program": "dft", "known_error": "In our tests of r²SCAN on semiconductors and insulators without moments, the bulk modulus was typically 6% from the measured one (167 crystals), and the shear modulus 4%, mostly too high (57)."}, "notes": ["The constants are the independent ones, in Voigt's notation, with x along a and y in the plane of a and b.", "The first three moduli are a polycrystal's, as Hill's means of Reuss's and Voigt's bounds, and they give the sound speeds and the Debye temperature. The hydrostatic bulk modulus is a single crystal's, in the limit of zero pressure. The minimum conductivity is Cahill's estimate of what vibrations alone would carry in the same solid fully disordered, at high temperature, and isn't the crystal's.", "An elastically stable crystal can still have unstable vibrations.", "The remaining notes are on the crystal's structure and ground state.", "The gap in r²SCAN is typically 20 to 30% too narrow, by our tests."], "values": {"bulk_modulus_GPa": 152, "shear_modulus_GPa": 85.5, "young_modulus_GPa": 216, "poisson_ratio": 0.26, "elastically_stable": true, "elastic_constants_GPa": {"C11": 307, "C12": 112, "C13": 69.8, "C22": 265, "C23": 74.2, "C33": 292, "C44": 102, "C55": 68.7, "C66": 65.7}, "density_g_per_cm3": 4.78, "hydrostatic_bulk_modulus_GPa": 152, "bulk_modulus_bounds_GPa": [152, 153], "shear_modulus_bounds_GPa": [83.4, 87.7], "universal_anisotropy_index": 0.26, "bulk_over_shear_modulus": 1.78, "young_moduli_along_x_y_z_GPa": [254, 215, 265], "linear_compressibilities_along_x_y_z_per_TPa": [1.87, 2.32, 2.39], "longitudinal_sound_speed_km_per_s": 7.47, "transverse_sound_speed_km_per_s": 4.23, "mean_sound_speed_km_per_s": 4.71, "debye_temperature_K": 609, "minimum_lattice_thermal_conductivity_W_per_m_K": 1.7}, "structure": {"cell": {"a": 9.873, "b": 5.778, "c": 5.124}, "sites": [["Na", "4a", 0, 0.1623, 0], ["Ge", "8b", 0.1681, 0.3434, 0.4676], ["N", "4a", 0, 0.243, 0.5371], ["N", "8b", 0.2091, 0.3679, 0.1125]], "relaxed_in": "r²SCAN", "starting_structure": "a calculated one from the Materials Project"}, "ground_state": {"method": "r²SCAN", "program": "dft", "energy_above_hull_meV_per_atom": 0, "magnetic_order": "none"}, "run_times": {"this_property": ["r²SCAN relaxation in a fixed cell for the elastic constants, 7 runs (12 atoms, 120 k-points): from 8 s (1 step) to 2.2 min (5 steps) on 4 vCPUs, summing to 6.0 min."]}}